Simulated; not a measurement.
{"formula": "SrCa2LaCu", "space_group": "P4/mmm", "property": "plasma frequency and Fermi velocity", "method": {"name": "r²SCAN", "program": "The DFT code and BoltzTraP2 26.3.1", "known_error": "In our tests on 28 metals, its plasma frequencies missed the measured ones by 13% in the median and were mostly too high, most of all in the magnets Fe and FeSn, at 1.7 and 2.6 times the measured."}, "notes": ["BoltzTraP2 interpolated the bands from 270 irreducible k-points. The sums over the Fermi surface are at 300 K, without spin–orbit coupling. The plasma frequency is Drude's, unscreened. All electrons are taken to have one mean free path λ, which isn't calculated. Correlations that make electrons heavier are left out."], "structure": {"cell": {"a": 5.885, "c": 5.581}, "sites": [["Sr", "1a", 0, 0, 0], ["Ca", "2e", 0, 0.5, 0.5], ["La", "1c", 0.5, 0.5, 0], ["Cu", "1d", 0.5, 0.5, 0.5]], "relaxed_in": "r²SCAN", "starting_structure": "a calculated one from the Alexandria database"}, "values": {"plasma_frequency_eV": 2.75, "rms_fermi_velocity_1e5_m_per_s": 3.12, "resistivity_times_mean_free_path_1e-16_ohm_m2": 21.5, "lowest_plasma_frequency_eV": 2.49, "highest_plasma_frequency_eV": 3.2, "resistivity_times_mean_free_path_along_best_axis_1e-16_ohm_m2": 16.8, "resistivity_times_mean_free_path_along_worst_axis_1e-16_ohm_m2": 24.9}, "ground_state": {"method": "r²SCAN", "program": "dft", "energy_above_hull_meV_per_atom": 92, "magnetic_order": "none"}, "notes_on_the_results": {"notes": ["The plasma frequency is 2.49 eV in the ab plane and 3.20 along c, with a root mean square of 2.75. On their own k-mesh, these sums have 1.15 states per eV and atom at the Fermi level.", "The resistivity times λ is 24.9 × 10⁻¹⁶ Ω m² in the ab plane and 16.8 along c, with a harmonic mean of 21.5."]}, "run_times": {"this_property": ["r²SCAN single point with band energies, 2 runs (5 atoms, 250 k-points): 17 s (bands at 115 k-points) and 19 s (bands at 48 k-points) on 4 vCPUs (Intel Xeon).", "r²SCAN single point with band energies, 3 runs (5 atoms, 250 k-points): from 6 s (bands at 320 k-points) to 10 s (bands at 270 k-points) on 16 vCPUs, summing to 23 s.", "BoltzTraP2, band interpolation and Boltzmann transport, 3 runs (5 atoms, 5 bands): from 2 s (48 irreducible k-points) to 2 s (270 irreducible k-points) on 4 vCPUs (AMD EPYC), summing to 6 s.", "Together these used 8.9 vCPU-minutes."]}}